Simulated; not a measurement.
{"formula": "CuGe2P3", "space_group": "Imm2", "property": "band gap", "method": {"name": "HSE06, without phonons or spin–orbit coupling, but for the values that name the coupling", "program": "dft", "known_error": "In our tests on 80 compounds of Cu or Ag, HSE06 missed the measured gap by 0.35 eV on average, and was usually too narrow."}, "notes": ["HSE06's band edges were sought on its k-mesh, at points where the ground state's bands lie at or near their edges, and where its own levels pointed to a narrower gap. So a place that symmetry doesn't fix is usually taken from those bands, and is only rough.", "The change that spin–orbit coupling makes to the gap is from HSE06 made self-consistent with it.", "Coordinates of k are in the reciprocal axes of the conventional cell."], "caution": "The crystal's structure or ground state is in some doubt; see the notes after the results.", "values": {"band_gap_eV": 0.33, "gap_type": "indirect", "valence_top_at": "Γ", "conduction_bottom_at": "near k = (0, 1, 0.33)", "least_direct_gap_eV": 0.6, "least_direct_gap_at": "zone-boundary point k = (0, 1, 0)", "band_gap_with_spin_orbit_eV": 0.33, "least_direct_gap_with_spin_orbit_eV": 0.61}, "measured": ["Measured on CuGe2P3 (phase not stated): band gap 0.9 eV (298 K).", "Measured on CuGe2P3 (E1, F-43m): optical gap 0.9 eV (powder, 300 K, diffuse reflection)."], "structure": {"cell": {"a": 3.783, "b": 11.309, "c": 5.365}, "sites": [["Cu", "2a", 0, 0, 0], ["Ge", "4d", 0, 0.3372, 0.0148], ["P", "2b", 0, 0.5, 0.2723], ["P", "4d", 0, 0.1613, 0.2475]], "relaxed_in": "r²SCAN", "starting_structure": "a calculated one from the Alexandria database"}, "ground_state": {"method": "r²SCAN", "program": "dft", "energy_above_hull_meV_per_atom": 5, "band_gap_eV": 0.0, "magnetic_order": "none"}, "notes_on_the_results": {"notes": ["The remaining notes are on the crystal's structure and ground state.", "The crystal lies 5 meV per atom above another structure of this formula, one from Alexandria in space group Cc.", "The ground state's bands, in r²SCAN, touch or overlap only slightly, and that functional can close a real gap."]}, "run_times": {"this_property": ["HSE06 single point with band energies, 4 runs (6 atoms, 135 k-points): from 57 s (bands at 4 k-points) to 86 s (bands at 7 k-points) on 16 vCPUs (AMD EPYC), summing to 4.4 min.", "r²SCAN+SOC single point with band energies (6 atoms, 240 k-points, with a search for the band edges over many further k-points): 45 s on 16 vCPUs (AMD EPYC).", "HSE06+SOC single point with band energies, 4 runs (6 atoms, 135 k-points): from 4.0 min (bands at 3 k-points) to 5.6 min (bands at 5 k-points) on 16 vCPUs (AMD EPYC), summing to 19 min.", "Together these used 6.4 vCPU-hours."]}}